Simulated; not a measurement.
{"formula": "K2Co(CO3)2·4H2O", "space_group": "P2_1/c", "property": "dielectric response", "method": {"name": "r²SCAN+U+rVV10 (U = 2.3 eV on Co) finite displacements for the vibrations and the Born charges, by forces and Berry phases, and HSE06 perturbation theory for the electronic permittivity, at 0 K, in its magnetic order", "program": "dft", "known_error": "In our tests of this method on magnetic insulators in which HSE06 gave a value, most of them with a U, the electronic permittivity was typically 5% from the measured one (12 crystals, whose mean errors reached 10%), and the static one typically 7% (15, many measured at room temperature, whose mean errors reached 21%), but no tested crystal was molecular or hydrogen-bonded."}, "notes": ["Perturbation theory here doesn't take r²SCAN with spin, so the electronic permittivity is HSE06's, on the same structure.", "Any group that turns in the real crystal, and would add to the static permittivity, is held here in one orientation.", "The indices and the reflectance, at normal incidence, hold well below the gap and above the vibrations, and the polarisability is by Clausius and Mossotti's relation. A single permittivity is a mean over directions, and the single index and the reflectance follow from the mean electronic permittivity. The principal indices are listed lowest first, and the birefringence is their spread.", "Tensors have x along a and y in the plane of a and b, and a Born tensor is that of the atom at its site's listed position, with a row for each direction of the field. An element's sites are numbered in the structure's order.", "The listed frequencies are harmonic, at Γ and transverse, with each degenerate set given once. Stability away from Γ wasn't calculated.", "The remaining notes are on the crystal's structure and ground state.", "In our tests on oxides, the gap in r²SCAN with a U missed measured ones by 0.5 eV on average, and was about as often too wide as too narrow.", "r²SCAN+U+rVV10 can choose the wrong magnetic order, or give one to a crystal that really has none."], "caution": "Some of these results are doubtful; see the notes after them.", "structure": {"cell": {"a": 6.674, "b": 6.151, "c": 12.075, "beta": 112.79}, "sites": [["K", "4e", 0.228, 0.1384, 0.3159], ["Co", "2a", 0, 0, 0], ["H", "4e", 0.1968, 0.6582, 0.3625], ["H", "4e", 0.2104, 0.6956, 0.9773], ["H", "4e", 0.3112, 0.1829, 0.574], ["H", "4e", 0.4315, 0.094, 0.1087], ["C", "4e", 0.2593, 0.6436, 0.1759], ["O", "4e", 0.1084, 0.727, 0.4033], ["O", "4e", 0.1235, 0.6975, 0.6508], ["O", "4e", 0.3009, 0.1619, 0.0487], ["O", "4e", 0.3169, 0.5484, 0.2782], ["O", "4e", 0.337, 0.5781, 0.0988]], "relaxed_in": "r²SCAN+U+rVV10 (U = 2.3 eV on Co)", "starting_structure": "a measured one from the Crystallography Open Database"}, "values": {"static_permittivity": 5.61, "electronic_permittivity": 2.34, "ionic_permittivity": 3.27, "refractive_index": 1.53, "principal_refractive_indices": [1.496, 1.528, 1.565], "birefringence": 0.069, "reflectance_below_the_gap": 0.044, "electronic_polarisability_Å3_per_formula_unit": 16.8, "static_permittivity_tensor": [[4.78, 0, -0.75], [0, 4.96, 0], [-0.75, 0, 7.1]], "electronic_permittivity_tensor": [[2.24, 0, -0.04], [0, 2.33, 0], [-0.04, 0, 2.44]], "born_charges_e": [{"site": "K", "mean": 1.19, "tensor": [[1.24, -0.03, -0.02], [0.03, 1.21, 0.02], [-0.02, -0.01, 1.13]]}, {"site": "Co", "mean": 2.1, "tensor": [[1.99, -0.15, 0.19], [0.05, 2.19, -0.16], [0.22, -0.05, 2.1]]}, {"site": "H1", "mean": 0.7, "tensor": [[0.87, -0.32, -0.52], [-0.16, 0.39, 0.11], [-0.68, 0.32, 0.83]]}, {"site": "H2", "mean": 0.73, "tensor": [[0.23, -0.04, 0.05], [-0.11, 0.59, -0.46], [0.22, -0.55, 1.37]]}, {"site": "H3", "mean": 0.69, "tensor": [[0.28, 0.14, -0.05], [0.06, 1.44, -0.23], [-0.04, -0.28, 0.33]]}, {"site": "H4", "mean": 0.63, "tensor": [[0.71, -0.19, 0.42], [-0.06, 0.34, -0.05], [0.45, -0.23, 0.84]]}, {"site": "C", "mean": 2.1, "tensor": [[1.65, -1.07, -0.64], [-1.28, 1.88, -0.48], [-0.62, -0.88, 2.78]]}, {"site": "O1", "mean": -1.32, "tensor": [[-1.1, -0.04, 0.37], [-0.16, -1.15, -0.14], [0.33, -0.33, -1.72]]}, {"site": "O2", "mean": -1.43, "tensor": [[-1.25, -0.7, -0.12], [-0.77, -1.77, -0.44], [-0.21, -0.6, -1.26]]}, {"site": "O3", "mean": -1.21, "tensor": [[-1.15, 0.08, -0.2], [-0.14, -1.41, -0.13], [-0.27, -0.01, -1.08]]}, {"site": "O4", "mean": -1.58, "tensor": [[-1.16, 0.15, 0.08], [0.09, -1.17, 0.47], [0.22, 0.53, -2.41]]}, {"site": "O5", "mean": -1.54, "tensor": [[-1.32, 0.39, 0.54], [0.46, -1.43, -0.19], [0.53, -0.08, -1.86]]}], "infrared_active_frequencies_cm-1": [56, 79, 102, 107, 112, 118, 122, 131, 134, 139, 143, 169, 172, 180, 181, 197, 202, 212, 222, 227, 235, 238, 250, 272, 292, 302, 306, 333, 339, 366, 389, 399, 399, 683, 693, 700, 702, 710, 725, 791, 808, 840, 850, 850, 860, 947, 947, 995, 996, 1078, 1084, 1135, 1145, 1417, 1418, 1437, 1450, 1656, 1657, 1683, 1685, 2851, 2903, 3070, 3076, 3125, 3128, 3368, 3372], "permittivity_that_each_adds": [0.01, 0.07, 0.01, 0.58, 0.0, 0.0, 0.05, 0.18, 0.0, 0.06, 0.25, 0.04, 0.11, 0.0, 0.03, 0.35, 0.1, 0.05, 0.02, 0.01, 0.13, 0.11, 0.14, 0.03, 0.03, 0.01, 0.01, 0.2, 0.05, 0.01, 0.01, 0.02, 0.01, 0.01, 0.02, 0.02, 0.01, 0.0, 0.01, 0.0, 0.01, 0.02, 0.02, 0.02, 0.0, 0.01, 0.01, 0.03, 0.01, 0.0, 0.0, 0.02, 0.0, 0.01, 0.08, 0.04, 0.07, 0.0, 0.0, 0.0, 0.0, 0.04, 0.02, 0.03, 0.01, 0.01, 0.0, 0.02, 0.0], "other_optical_frequencies_cm-1": [59, 78, 81, 86, 97, 103, 104, 120, 134, 148, 151, 169, 176, 188, 191, 191, 200, 201, 222, 231, 251, 271, 276, 296, 321, 324, 333, 352, 376, 384, 682, 695, 704, 706, 712, 729, 796, 799, 838, 838, 874, 877, 943, 952, 998, 999, 1078, 1082, 1132, 1132, 1398, 1420, 1430, 1526, 1660, 1660, 1684, 1685, 2845, 2855, 3070, 3086, 3114, 3131, 3359, 3384], "highest_polar_longitudinal_frequency_cm-1": 3411}, "ground_state": {"method": "r²SCAN+U+rVV10", "program": "dft", "energy_above_hull_meV_per_atom": 0, "magnetic_order": "ferromagnetic", "kind_of_order_is_decided_in_this_method": false}, "notes_on_the_results": {"notes": ["Of the 3.27 that the ions add to the mean permittivity, 0.58 comes from the vibration at 107 cm⁻¹ (kinetic energy 48% K and 42% O) and 0.35 from that at 197 cm⁻¹ (56% O, 22% Co and 11% K). The polar vibrations' mean frequency, weighted by what each adds and taken over inverse squares, is 170 cm⁻¹. That leaves out those under 107 cm⁻¹, which together add only 0.09.", "The lowest optical vibration's kinetic energy is 41% O, 30% K and 25% Co, and the highest one's 94% H.", "A proton lies in a short hydrogen bond, which harmonic vibrations describe poorly.", "The structure's symmetry forbids piezoelectricity.", "For comparison, the crystal was relaxed again and calculated wholly in PBEsol, with a U of 3.32 eV on Co, without dispersion forces. Its volume there is 2.8% larger. Its gap on the k-mesh is then 3.05 eV. That gives a mean electronic permittivity of 2.50 and a static one of 6.09, with the lowest vibration at 61 cm⁻¹. That relaxation, and any run in PBEsol with phonons or Berry phases, count in this record's times, but not in its values.", "The remaining notes are on the crystal's structure and ground state.", "The magnetic order is undecided, since the lowest states are too close to rank with confidence."]}, "run_times": {"this_property": ["r²SCAN+U+rVV10 finite-difference Γ-point phonons with their ground state (46 atoms, 24 k-points, spin-polarised): 34 min on 16 vCPUs (Intel Xeon).", "r²SCAN+U+rVV10 single point with Berry-phase polarisation, 70 runs (46 atoms, 32 k-points, spin-polarised): 23 to 90 s each on 16 vCPUs (Intel Xeon), summing to 53 min.", "HSE06 single point (46 atoms, 9 k-points, spin-polarised): 55 s on 16 vCPUs (Intel Xeon).", "HSE06 DFPT permittivity and Born charges with their ground state (46 atoms, 9 k-points, further k-points of its own for the field's response, spin-polarised): 7.3 min on 32 vCPUs (Intel Xeon).", "PBEsol+U single point, 3 runs (46 atoms, spin-polarised): from 9 s (24 k-points) to 66 s (90 k-points) on 16 vCPUs, summing to 84 s.", "PBEsol+U search for the lowest filling of the orbitals (46 atoms, 9 k-points, spin-polarised, light settings): 4.0 min on 4 vCPUs (Intel Xeon).", "PBEsol+U relaxation (46 atoms, 24 k-points, spin-polarised, 9 steps): 45 s on 16 vCPUs (Intel Xeon).", "PBEsol+U single point with band energies, 2 runs (46 atoms, 90 k-points, spin-polarised): 38 s (bands at 30 k-points) and 66 s (bands at 77 k-points) on 16 vCPUs (Intel Xeon).", "PBEsol+U DFPT Γ-point phonons, permittivity and Born charges with their ground state (46 atoms, 24 k-points, spin-polarised): 65 min on 16 vCPUs (Intel Xeon).", "Together these used 46 vCPU-hours."]}}